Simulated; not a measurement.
{"formula": "Na2Cu4S3", "space_group": "C2/m", "property": "self-trapping of a carrier as a small polaron", "of": {"carrier": "hole"}, "method": {"name": "r²SCAN supercell at one k-point, searched from several distortions in PBEsol, with the carrier's self-interaction avoided by taking its energy from an orbital of the distorted, neutral cell and its forces from a run with a twentieth of it, and corrected for the cell's size", "program": "VASP 6.6.1, with our DFT code for the permittivities, and pydefect 0.10.1 for the correction", "known_error": "In 34 cases in oxides and halides, of which only three were free holes, it agreed with measurement on whether a carrier traps itself."}, "notes": ["The remaining notes are on the crystal's structure and ground state.", "r²SCAN puts Cu's and Ag's filled d levels too high, so such a compound's gap is typically 0.6 to 1.1 eV too narrow, and can close."], "caution": "Some of these results are doubtful; see the notes after them.", "values": {"trapping_energy_eV": null}, "structure": {"cell": {"a": 15.959, "b": 3.798, "c": 10.198, "beta": 107.92}, "sites": [["Na", "4i", 0.1688, 0, 0.3423], ["Na", "4i", 0.3122, 0, 0.1573], ["Cu", "4i", 0.0896, 0, 0.0079], ["Cu", "4i", 0.0863, 0, 0.5869], ["Cu", "4i", 0.475, 0, 0.8676], ["Cu", "4i", 0.4843, 0, 0.6178], ["S", "4i", 0.0282, 0, 0.7722], ["S", "4i", 0.3355, 0, 0.8859], ["S", "4i", 0.3509, 0, 0.4554]], "relaxed_in": "r²SCAN", "starting_structure": "a measured one from the Crystallography Open Database"}, "ground_state": {"method": "r²SCAN", "program": "our DFT code", "energy_above_hull_meV_per_atom": 19, "magnetic_order": "none"}, "notes_on_the_results": {"notes": ["The supercell has 54 atoms, and its images lie 9.8 Å apart. In that cell, at one mean-value k-point, away from Γ, VASP relaxed seven starting distortions with PBEsol. In r²SCAN, at that k-point, the undistorted cell's highest filled orbital is 64% on Cu and 36% on S, counting only what lies within spheres about the atoms. The hole's level is the energy of the highest filled orbital of the distorted, neutral cell.", "Self-trapping energy: not settled, since from one starting structure its level reached the other band edge, which a semilocal gap puts too near, and the method can't follow it there.", "No starting structure that finished left the hole localised."]}, "run_times": {"this_property": ["Our DFT code, r²SCAN single point (18 atoms, 36 k-points): 15 s on 4 vCPUs (AMD EPYC).", "Our DFT code, r²SCAN DFPT permittivity and Born charges with their ground state (18 atoms, 36 k-points): 5.8 min on 16 vCPUs (AMD EPYC).", "Our DFT code, r²SCAN DFPT Γ-point phonons with their ground state (18 atoms, 36 k-points): 30 min on 16 vCPUs (AMD EPYC)."]}}